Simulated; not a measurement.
{"formula": "MnSeO4", "space_group": "Pmn2_1", "property": "band gap", "method": {"name": "HSE06, without phonons or spin–orbit coupling", "program": "dft"}, "notes": ["Whether the gap is direct is judged in the zone of the magnetic cell, which is twice as large as the crystal's primitive cell and folds its bands.", "Excitations within a partly filled d shell can absorb light far below this gap.", "The remaining notes are on the crystal's structure and ground state.", "r²SCAN+U can choose the wrong magnetic order, or give one to a crystal that really has none."], "structure": {"cell": {"a": 6.27, "b": 4.963, "c": 4.887}, "sites": [["Mn", "2a", 0, 0.0766, 0], ["Se", "2a", 0, 0.6547, 0.4438], ["O", "2a", 0, 0.3407, 0.3493], ["O", "2a", 0, 0.6895, 0.7762], ["O", "4b", 0.2053, 0.8194, 0.3053]], "relaxed_in": "r²SCAN+U (U = 1.7 eV on Mn)", "starting_structure": "a calculated one from the Alexandria database"}, "values": {"band_gap_eV": 4.05, "gap_type": "indirect", "least_direct_gap_eV": 4.21, "sizes_of_the_largest_moments_within_atomic_spheres_μB": {"Mn": 4.27}}, "measured": ["Measured on MnSeO4 (β, ZnSO4 type, Pnma): ordered moment 4.95 μB (for Mn, 5 K, neutron diffraction)."], "ground_state": {"method": "r²SCAN+U", "program": "dft", "energy_above_hull_meV_per_atom": 82, "band_gap_eV": 2.93, "magnetic_order": "antiferromagnetic"}, "notes_on_the_results": {"notes": ["The remaining notes are on the crystal's structure and ground state.", "Another structure of this formula, a measured one (COD 1537317) in space group Pnma, lies 22 meV per atom below the crystal."], "on_the_method": {"known_error": "We have no test on such salts of divalent manganese, and in our tests on ten ionic halides without moments, to which it gave 4 to 6 eV, HSE06 was 1.1 to 2.6 eV narrower than the measured band gap."}}, "run_times": {"this_property": ["HSE06 single point with band energies (24 atoms, 32 k-points, bands at 2 k-points, spin-polarised): 59 s on 16 vCPUs (AMD EPYC)."]}}